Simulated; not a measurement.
{"formula": "C4H22Cl3O10Pr", "space_group": "P-1", "property": "orbital make-up of the electronic states", "method": {"name": "r²SCAN+rVV10, with Löwdin's projections of the states", "program": "our DFT code", "known_error": "In our tests on 61 crystals, our DFT code and VASP agreed within 0.05 eV on a centre and 1 point on a share nine times in ten, but another choice of orbitals often changes a share by 10 to 60% of itself, and typically moves a centre by 0.1 eV, or by 0.3 for an early metal's d and 0.7 for a metal's p."}, "notes": ["Our DFT code projects the states on free atoms' orbitals, made orthogonal by Löwdin's method, and our own script averages over energy, so counts and shares are approximate.", "A shell's centre is the mean energy of the middle 80% of its filled states, over all its element's atoms, and its marks are the means around their 10% and 90% points. Its count includes its share of the bonds, so a formally empty shell has one too.", "What a shell has below the lowest energy that is counted, as in the 2s bands of N, O and F, is left out, so its count can be short.", "Energies are from the valence-band top, and states are counted down to −12 eV. A shell may have gaps between its marks, so its centre is a mean and needn't be a level. Weight in a distant band can pull a mark far out, and the centre too.", "The shares of the highest filled and the lowest empty state are means over any states that are degenerate with them. Those within 0.3 eV can differ, since a flatter band nearby can outweigh that state.", "The d shell of Pr is wide enough to take in part of the neighbours' states, so its weight in the filled states can be too high.", "The remaining notes are on the crystal's structure and ground state.", "Pr is calculated as trivalent, with its 4f electrons held in the core, so their moment and levels are left out. Its PAW file is pslibrary's, regenerated with an added f projector that was set by agreement with VASP.", "Pr's filled 4f level can really lie above the anions' bands, and narrow the gap greatly.", "The gap in r²SCAN+rVV10 is usually too narrow, unless a real 4f level lies inside it."], "caution": "Some of these results are doubtful; see the notes after them.", "values": {"filled_shells": {"Pr 5d": {"electrons_per_atom": 1.1, "centre_eV": -3.36, "lower_mark_eV": -6.1, "upper_mark_eV": -1.2}, "H 1s": {"electrons_per_atom": 0.5, "centre_eV": -5.81, "lower_mark_eV": -8.4, "upper_mark_eV": -1.6}, "C 2p": {"electrons_per_atom": 2.6, "centre_eV": -4.83, "lower_mark_eV": -8.3, "upper_mark_eV": -1.3}, "O 2p": {"electrons_per_atom": 4.9, "centre_eV": -3.87, "lower_mark_eV": -7.5, "upper_mark_eV": -1.0}, "Cl 3p": {"electrons_per_atom": 5.6, "centre_eV": -0.8, "lower_mark_eV": -1.9, "upper_mark_eV": -0.3}}, "shares_within_0.3_eV_of_the_valence_band_top_percent": {"Cl 3p": 53, "O 2p": 31, "C 2p": 10, "H 1s": 4, "the rest": 1}, "shares_within_0.3_eV_of_the_conduction_band_bottom_percent": {"H 1s": 48, "C 2p": 6, "Pr 5d": 3, "O 2p": 2, "Cl 3p": 1, "the rest": 41}, "shares_of_the_highest_filled_state_percent": {"O 2p": 47, "Cl 3p": 26, "C 2p": 21, "H 1s": 5, "the rest": 1}, "shares_of_the_lowest_empty_state_percent": {"H 1s": 48, "C 2p": 6, "Pr 5d": 2, "O 2p": 2, "the rest": 42}}, "structure": {"cell": {"a": 7.393, "b": 10.087, "c": 10.25, "alpha": 85.45, "beta": 85.3, "gamma": 79.24}, "sites": [["Pr", "2i", 0.2345, 0.2421, 0.2549], ["H", "2i", 0.0231, 0.2585, 0.5351], ["H", "2i", 0.0744, 0.8001, 0.2543], ["H", "2i", 0.0697, 0.431, 0.6291], ["H", "2i", 0.089, 0.5356, 0.8491], ["H", "2i", 0.0932, 0.5199, 0.1185], ["H", "2i", 0.1029, 0.9778, 0.3788], ["H", "2i", 0.1203, 0.1409, 0.6839], ["H", "2i", 0.0964, 0.2308, 0.9804], ["H", "2i", 0.1336, 0.7782, 0.8621], ["H", "2i", 0.129, 0, 0.0681], ["H", "2i", 0.1878, 0.8127, 0.7144], ["H", "2i", 0.2184, 0.0227, 0.9032], ["H", "2i", 0.2606, 0.9939, 0.464], ["H", "2i", 0.274, 0.5825, 0.4973], ["H", "2i", 0.3592, 0.2468, 0.7298], ["H", "2i", 0.3751, 0.4095, 0.5263], ["H", "2i", 0.3941, 0.504, 0.2992], ["H", "2i", 0.4162, 0.1662, 0.6041], ["H", "2i", 0.4353, 0.3537, 0.0072], ["H", "2i", 0.4345, 0.8708, 0.0577], ["H", "2i", 0.4714, 0.5925, 0.8816], ["H", "2i", 0.513, 0.9638, 0.2273], ["C", "2i", 0.08, 0.4453, 0.5219], ["C", "2i", 0.2331, 0.0427, 0.0048], ["C", "2i", 0.267, 0.479, 0.4764], ["C", "2i", 0.4224, 0.9808, 0.0475], ["O", "2i", 0.0113, 0.8438, 0.3325], ["O", "2i", 0.0448, 0.4359, 0.1402], ["O", "2i", 0.0674, 0.3216, 0.4658], ["O", "2i", 0.0824, 0.8099, 0.7778], ["O", "2i", 0.1684, 0.0455, 0.4083], ["O", "2i", 0.2119, 0.1851, 0.0192], ["O", "2i", 0.2905, 0.4627, 0.3381], ["O", "2i", 0.3551, 0.1605, 0.6924], ["O", "2i", 0.4337, 0.0323, 0.1722], ["O", "2i", 0.4524, 0.3425, 0.1011], ["Cl", "2i", 0.1631, 0.7121, 0.0775], ["Cl", "2i", 0.3676, 0.4339, 0.8033], ["Cl", "2i", 0.4404, 0.8307, 0.5874]], "relaxed_in": "r²SCAN+rVV10", "starting_structure": "a measured one from the Crystallography Open Database"}, "ground_state": {"method": "r²SCAN+rVV10", "program": "our DFT code", "energy_above_hull_meV_per_atom": 67, "magnetic_order_without_4f_moments": "none"}, "notes_on_the_results": {"notes": ["The rest of the states lies in shells that aren't named, such as most elements' outer s, or in no orbital, as between the atoms. At the conduction-band bottom it is so large that the named shells are a poor description. Most metals' empty p shells aren't projected on, so their neighbours' counts and shares take in part of that weight."]}, "run_times": {"this_property": ["Our DFT code, r²SCAN+rVV10 single point with density of states (80 atoms, 36 k-points, 288-point k-mesh for the density of states): 4.3 min on 16 vCPUs (AMD EPYC)."]}}